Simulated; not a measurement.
{"title": "Diffusion of Fe through Mo₃Si, by Mo vacancies", "series": ["Fe in silicides, on a metal's site", "Guests in Mo₃Si, on the Mo site"], "method": "Plane-wave PAW DFT in our DFT code, in a neutral periodic cell of the ideal crystal, of fixed size, at 0 K, with no zero-point energy or spin–orbit coupling. The learned potential PET-MAD-S 1.6 proposed starting structures, and gives none of the values. r²SCAN relaxed them with quicker settings: a 2×2×2 k-mesh, a smearing of 0.2 eV, coarser grids, larger cores for a host's late metals, and plane waves that fade out around 390 eV. r²SCAN's energies are single points at those structures, on a 5×5×5 mesh (interpolated from a coarser one) with that cutoff at 510 eV and a search for lower electronic and magnetic states, and are extrapolated from a smearing of 0.1 eV to none. PBEsol, RPBE and optB86b-vdW gave single points on the coarse mesh, with spin only where r²SCAN has moments and with those structures stretched to each one's own lattice, and take r²SCAN's correction for the mesh.", "search": "The potential found 11 forms and tried 63 paths between them. r²SCAN then made 13 relaxations, screened the saddles that could matter by single points, and made 6 climbing-image elastic bands, from bent starts. No saddle's vibrations were calculated. The search allows one vacancy, within 4.6 Å of the guest, and at most one host atom on a wrong site, so it leaves out clusters of vacancies. This is diffusion through the perfect lattice, while in a real film grain boundaries are often much faster.", "definitions": "The migration barrier is the highest saddle of the lowest path found on which the guest can travel without end, over the defect's lowest form. The pair has to travel as a whole, so the vacancy must also get round the guest, or leave it and come back. A binding energy is positive where the two attract. The activation energies are the highest saddle over the lone guest on its site, with and without the cost of making the vacancy, and hold at low temperature while few guests are paired. But where a vacancy costs less than the binding energy, most guests on these sites are paired in equilibrium, so the one with equilibrium vacancies counts from the pair, and equals the migration barrier. Clusters aren't allowed for. A guest that prefers another sort of site has to pay that difference too. A removed host atom goes to a reservoir at either of two limits. Each is where the host meets that pure element (body-centred cubic Mo; diamond-cubic Si) or, if that comes first, where the other element's vacancies cost nothing. Each method has its own limits, which are named as in r²SCAN. These are outer bounds, which ignore antisites, the host's other compounds and any that the guest would form. A relaxation volume is by how much the defect would swell a free crystal, and directions are on the conventional cell's three axes.", "known_errors": "Against measurements, the main method's activation energies with equilibrium vacancies, taken at a pure element's chemical potential or midway between the two and not at these records' narrower limits, were 51% off on average (2.25 eV, and at worst 101% too high, for Mo in MoSi₂) for 10 cases in TiC, ZrC, NbC, NiAl, MoSi₂, TiSi₂, CoSi₂ and TiN, and 9 were too high. That misses our mark for the values. The other functionals erred alike. The cell's size and the search's limits explain a part. The rest, which wasn't tested, is probably that real samples are off stoichiometry, and diffuse by clusters of defects or along boundaries. So diffusion in a real film may be many decades faster. The barrier wasn't checked apart from the other terms. In tests, a final mesh 1.6 times as dense moved 9 barriers by 0.01 eV on average (0.4% of their size, and 0.03 eV at most), and 21 vacancies' formation energies by 0.03 eV on average (1.4% of their size, and 0.13 eV at most). Cells of twice the size moved 14 barriers by 0.09 eV on average (3.0% of their size, and 0.39 eV at most), and 12 vacancies' formation energies by 0.07 eV on average (2.3% of their size, and 0.29 eV at most). VASP in our DFT code's place moved 7 barriers by 0.01 eV on average (0.3% of their size, and 0.02 eV at most), and 4 vacancies' formation energies by 0.01 eV on average (0.3% of their size, and 0.02 eV at most). The search can miss a lower path or form. Of 53 routes that a test searched again, twice as hard and with other potentials, 4 ended with a saddle or a resting form over 0.1 eV lower, and 2 with one that much higher, by up to 23% of the barrier. Binding energies are less sure in proportion. The denser mesh moved 7 of them by 0.03 eV on average (9% of their size, and 0.06 eV at most), and the larger cells moved 10 by 0.04 eV (10%, and 0.14 eV at most).", "doubts": ["Some of these results are doubtful; see the notes after them."], "host": {"name": "Mo₃Si", "structure": "Cr₃Si type (A15)", "space_group": "Pm-3n (223)", "r²SCAN lattice constants, Å": [4.884, 4.884, 4.884], "r²SCAN bulk modulus, GPa": 264, "supercell": "128 sites, at least 13.81 Å from their images", "formation energy, eV per atom": {"r²SCAN": -0.33, "PBEsol": -0.37, "RPBE": -0.31, "optB86b-vdW": -0.31}, "r²SCAN mean Bader charges, e": {"Mo": 0.2, "Si": -0.62}, "r²SCAN chemical potentials, in eV from the pure elements'": {"Mo-rich": {"Mo": 0.0, "Si": -1.32}, "Si-rich": {"Mo": -0.44, "Si": 0.0}}}, "values": {"migration barrier, eV": {"r²SCAN": 2.38, "PBEsol": 2.31, "RPBE": 2.15, "optB86b-vdW": 2.17}, "vacancy's formation energy, eV": {"against pure Mo": {"r²SCAN": 2.22, "PBEsol": 2.33, "RPBE": 2.03, "optB86b-vdW": 2.16}, "Mo-rich": {"r²SCAN": 2.22, "PBEsol": 2.33, "RPBE": 2.03, "optB86b-vdW": 2.16}, "Si-rich": {"r²SCAN": 1.78, "PBEsol": 1.83, "RPBE": 1.62, "optB86b-vdW": 1.75}}, "activation energy with equilibrium vacancies, eV": {"Mo-rich": {"r²SCAN": 4.5, "PBEsol": 4.45, "RPBE": 4.03, "optB86b-vdW": 4.16}, "Si-rich": {"r²SCAN": 4.06, "PBEsol": 3.96, "RPBE": 3.62, "optB86b-vdW": 3.75}}, "binding energy of the lowest pair, eV": {"r²SCAN": 0.1, "PBEsol": 0.19, "RPBE": 0.14, "optB86b-vdW": 0.17}, "activation energy at a fixed concentration of vacancies, eV": {"r²SCAN": 2.28, "PBEsol": 2.12, "RPBE": 2.0, "optB86b-vdW": 2.0}, "r²SCAN binding energy of a pair 4.57 Å apart, partly with the quicker settings, eV": 0.03, "the path's highest hop that moves the guest": {"in which": "the guest moves 3.02 Å", "its top over the lowest pair, eV": {"r²SCAN": 1.62, "PBEsol": 1.75, "RPBE": 1.53, "optB86b-vdW": 1.61}}, "directions": "That barrier is for travel in all three dimensions.", "agreement": "r²SCAN, PBEsol, RPBE and optB86b-vdW put the migration barrier from 2.15 to 2.38 eV, a spread of 10% of r²SCAN's value."}, "rates": {"about": "Each is log₁₀ of a rate in s⁻¹, as ν exp(−E/kT) with that functional's energy. ν is 3.6 THz, the frequency in a sine-shaped well of the limiting hop's r²SCAN height, length and mass. That leaves out the entropy and the number of equivalent hops, which can add two or more decades, and an error of 0.1 eV is 0.75 decades at 400 °C.", "one pair's passages over the highest saddle": {"100 °C": {"r²SCAN": -19.6, "PBEsol": -18.7, "RPBE": -16.4, "optB86b-vdW": -16.7}, "400 °C": {"r²SCAN": -5.3, "PBEsol": -4.8, "RPBE": -3.5, "optB86b-vdW": -3.7}, "800 °C": {"r²SCAN": 1.4, "PBEsol": 1.7, "RPBE": 2.5, "optB86b-vdW": 2.4}}}, "the lowest form, in r²SCAN": {"form": "The guest is on a site of Mo, 0.02 Å from its centre. Empty site: Mo (3.0 Å from the guest).", "guest's nearest atoms' distances, Å": {"Mo": [2.43, 2.44, 2.89, 2.97, 2.97, 2.98, 2.98, 2.98, 3.0], "Si": [2.65, 2.66, 2.67, 2.73]}, "guest's Bader charge, e": 0.14, "guest's Bader volume, Å³": 12.0, "guest's moment, μB": 2.39, "relaxation volume, Å³": -8.9, "guest's moment in the other methods, μB": {"PBEsol": 0.77, "RPBE": 1.61, "optB86b-vdW": 1.11}, "atoms around the guest (x y z from it, Å)": "Mo -2.43 0.01 0.02; Mo 2.44 -0.01 0.01; Si 1.20 2.36 0.05; Si 1.19 -2.38 0.03; Si -1.21 0.00 -2.38; Si -1.20 0.03 2.45; Mo 1.21 -1.02 2.42; Mo 1.22 1.22 -2.42; Mo -1.23 -2.40 1.23; Mo -1.23 -2.43 -1.20; Mo 1.22 -1.22 -2.43; Mo -1.23 2.43 -1.21; Mo -1.23 2.44 1.24"}, "the highest saddle, in r²SCAN": {"on a hop in which": "an atom of Mo moves 2.99 Å", "that atom's nearest atoms' distances, Å": {"Si": [2.42, 2.42], "Fe": [2.53], "Mo": [2.54, 2.55, 2.87, 2.88]}, "guest's nearest atoms' distances, Å": {"Mo": [2.42, 2.42, 2.53, 2.71, 2.71, 2.92, 2.92, 2.97, 2.98], "Si": [2.49, 2.49]}, "guest's Bader charge, e": -0.06, "guest's Bader volume, Å³": 11.4, "guest's moment, μB": 2.24, "relaxation volume, Å³": -6.5, "guest's moment in the other methods, μB": {"PBEsol": 0.69, "RPBE": 1.49, "optB86b-vdW": 1.0}, "atoms around the guest (x y z from it, Å)": "Mo -2.38 0.29 0.32; Mo 2.38 0.32 0.29; Si 1.22 -2.15 0.29; Si -1.22 0.29 -2.15; Mo 0.01 1.79 1.79; Mo -1.24 -2.21 -0.97; Mo 1.24 -0.97 -2.21; Mo -1.24 -2.19 1.47; Mo 1.24 1.47 -2.19; Mo -1.16 2.65 -0.69; Mo 1.17 -0.70 2.65; Si -1.37 0.10 2.84; Si 1.38 2.84 0.09"}, "path": {"about": "Energies here are r²SCAN's with the quicker settings, over form A, which is the lowest with the final ones. These hops can be repeated without end, and each round advances the guest by 2.44 Å along [0 1 0] on average.", "forms": {"A": {"energy, eV": 0.0, "form": "The guest is on a site of Mo, 0.02 Å from its centre. Empty site: Mo (3.0 Å from the guest)."}}, "hops": [{"from": "A", "to": "A", "in which": "an atom of Mo moves 2.99 Å", "top, eV": 2.34}, {"from": "A", "to": "A", "in which": "the guest moves 3.02 Å", "top, eV": 1.61}, {"from": "A", "to": "A", "in which": "an atom of Mo moves 2.99 Å", "top, eV": 2.34}, {"from": "A", "to": "A", "in which": "an atom of Mo moves 2.04 Å", "top, eV": 1.23}]}, "notes_on_the_results": {"doubts": ["A host atom's hop limits the path, and atoms can take wrong sites well under its top. Cycles with two host atoms on wrong sites weren't tried, so the barrier is an upper bound."]}, "run_times": ["r²SCAN relaxation of the perfect supercell, in our DFT code (128 atoms): 153 s on 16 vCPUs (Intel Xeon).", "r²SCAN single points at the full cutoff, on the fine mesh with a search for lower electronic states, and on the coarse mesh, in our DFT code, 7 runs (127 to 128 atoms): 36 to 59 s each on one H100.", "single points in PBEsol, RPBE, optB86b-vdW, in our DFT code, 4 runs (127 to 128 atoms): 13 to 160 s each on one H100.", "relaxations of a reference crystal or molecule in each functional, in our DFT code, 8 runs (1 to 8 atoms): 6 to 30 s each on 8 vCPUs (AMD EPYC).", "a search for forms and paths with the learned potential PET-MAD-S 1.6, which only proposes structures (127 atoms): 861 s on 8 vCPUs (AMD EPYC).", "a stretch of the search for the lowest path, which is many r²SCAN relaxations and elastic bands, in our DFT code (127 atoms): 523 s on one H100.", "a search for single sites' forms with the learned potential PET-MAD-S 1.6, which only proposes structures, 2 runs (127 to 128 atoms): 116 to 691 s each on 4 vCPUs (AMD EPYC).", "r²SCAN relaxations of one site, in our DFT code, 2 runs (127 to 128 atoms): 131 to 553 s each on 8 vCPUs (AMD EPYC, AMD EPYC 9755)."]}